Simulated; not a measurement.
{"formula": "Ca2MgAs2", "space_group": "Cmc2_1", "property": "point defect", "of": {"defect": "Se on As's site", "site": ["As", "4a", 0, 0.1767, 0.7513]}, "method": {"name": "r²SCAN+rVV10 supercell at one k-point, searched from several starting structures in PBEsol, corrected for its size, and set against HSE06's band edges", "program": "VASP 6.6.1, with our DFT code for the band edges and the permittivity, and pydefect 0.10.1 for the correction"}, "notes": ["Charges from +1 to −1 were calculated, in a supercell of 50 atoms whose images lie 11.0 Å apart. There, at one mean-value k-point, away from Γ, VASP relaxed 13 defect structures with PBEsol, and then, with r²SCAN+rVV10, the best at each charge that the defect held. A relaxation stops, often at its first step in the second functional, once it is predicted to gain under 4 meV more in the first or 8 meV in the second, and that gain is counted. One that runs out of steps may have up to 50 meV left. The size correction (after Kumagai and Oba) uses a static permittivity of 14.3 to 15.1 by axis. Of two sites it is on the one that is lowest at a charge of +1, by 0.06 eV in PBEsol. Its other charges were started only there, and on another site its levels may differ.", "Only the nearest neighbours are listed, so longer bonds may be left out.", "The remaining notes are on the crystal's structure and ground state.", "The gap in r²SCAN+rVV10 is typically 20 to 30% too narrow, by our tests."], "structure": {"cell": {"a": 4.284, "b": 16.198, "c": 7.205}, "sites": [["Ca", "4a", 0, 0.0345, 0], ["Ca", "4a", 0, 0.2013, 0.3364], ["Mg", "4a", 0, 0.4022, 0.157], ["As", "4a", 0, 0.1767, 0.7513], ["As", "4a", 0, 0.4383, 0.7918]], "relaxed_in": "r²SCAN+rVV10", "starting_structure": "a calculated one, made by putting other elements into a structure from the Materials Project or the Crystallography Open Database and relaxing it with the learned potential PET-OMat"}, "values": {"host_band_gap_eV": 1.9, "stable_charges": [1, 0], "transition_levels": [{"charges": "+1/0", "above_valence_band_eV": 1.87, "below_conduction_band_eV": 0.02, "kind": "shallow donor"}], "formation_energy_with_fermi_level_at_valence_band_top_eV": {"+1": -0.49, "0": 1.38, "-1": 3.77}, "formation_energy_with_fermi_level_in_mid_gap_eV": 0.45, "growth_for_these_energies": {"favours_the_defect": "most", "chemical_potentials_from_elements_at_0_K_eV": {"Se": -4.01, "As": -2.51}, "in_equilibrium_with": ["elemental Mg", "solid CaSe from the Materials Project"]}}, "ground_state": {"method": "r²SCAN+rVV10", "program": "our DFT code", "energy_above_hull_meV_per_atom": 0, "magnetic_order": "none"}, "notes_on_the_results": {"notes": ["Aligned by the mean electrostatic potential, HSE06's valence-band top lies 0.19 eV below r²SCAN+rVV10's, and its conduction-band bottom 0.12 eV above r²SCAN+rVV10's, whose gap is 1.59 eV with the supercell's settings. Unless it is said below, a deep level stays put while those edges move, so its depth changes by that edge's shift.", "The level (+1/0) is shallow: no deeper state of its electron was found by a search that began in PBEsol, and a hydrogen-like model with a calculated band mass of 0.37 free-electron masses binds it by roughly 0.023 eV. No negative state was found to be stable in the gap (though the crossing (+1/−1) lies only 0.23 eV inside the conduction band).", "At a charge of +1, it has 2 Mg at 2.62 Å and 4 Ca at 2.98 to 3.12 Å, where As had 2 Mg at 2.58 Å and 4 Ca at 2.92 to 3.02 Å.", "At a charge of −1 it or the atoms near it can rearrange, but the best such structure that was found misses being stable by 0.49 eV where it comes nearest: it has 4 Ca at 2.80 to 2.97 Å and 2 Mg at 2.84 to 2.98 Å, where As had 2 Mg at 2.58 Å and 4 Ca at 2.92 to 3.02 Å (of which 1 Ca is now 4.67 Å away), and lies 1.2 Å off the site.", "With the Fermi level less than 0.49 eV above the valence-band top its energy is below zero, so it would form until it had pushed the Fermi level back."], "on_the_method": {"known_error": "Twenty donors' levels were 0.15 eV from measured ones on average, but the seven deeper than 0.1 eV were 0.4 off and the worst 1.4; formation energies were 0.5 eV off for Schottky and Frenkel pairs, nearly all in halides, and a like calculation of neutral oxygen vacancies was 0.8 eV off."}}, "run_times": {"this_property": ["Our DFT code, r²SCAN single point, 2 runs (10 atoms): 10 s (48 k-points) and 23 s (162 k-points) on 4 vCPUs (AMD EPYC).", "Our DFT code, r²SCAN single point with band energies, 4 runs (10 atoms, 48 k-points): from 9 s (bands at 7 k-points) to 32 s (bands at 67 k-points) on 4 vCPUs (AMD EPYC), summing to 66 s.", "Our DFT code, HSE06 single point with band energies (10 atoms, 48 k-points, bands at 2 k-points): 75 s on 16 vCPUs (AMD EPYC).", "Our DFT code, r²SCAN single point with band energies (10 atoms, 80 k-points, bands at 4 k-points): 14 s on 4 vCPUs (AMD EPYC).", "Our DFT code, r²SCAN DFPT Γ-point phonons, permittivity and Born charges with their ground state (10 atoms, 60 k-points, further k-points of its own for the field's response): 41 s on 16 vCPUs (AMD EPYC).", "pydefect, finite-size charge corrections, 12 runs: 2 s each on 4 vCPUs (Intel Xeon), summing to 24 s.", "Its runs, timed or not, include those on the perfect crystal, and any on an element, but not those behind its hull of competing phases."]}}